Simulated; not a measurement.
{"formula": "Eu6NpO12", "space_group": "R-3", "property": "electric field gradients and quadrupole couplings", "method": {"name": "r²SCAN", "program": "dft", "known_error": "In our tests on 74 crystals, none a known magnet or with a U, 83 quadrupole couplings lay typically 10% from the measured ones, but small ones can be far off, and in four salts with nearly degenerate d orbitals Fe's Mössbauer splittings were mostly 1.6 to 3 times too large."}, "notes": ["The gradients are for atoms at rest. Vzz is the tensor's principal value of largest size. A coupling is the size of eQVzz/h, for the isotope's tabulated quadrupole moment Q (Stone, IAEA, INDC(NDS)-0833, 2021). A site's number counts its element's sites in the structure's order.", "Spin–orbit coupling is left out, which can move the gradients at and beside Eu and Np. In our tests it moved some heavy elements' by next to nothing, and Bi's in Bi₂Se₃ by over half.", "The gradients are those of the magnetic state, whose order, uneven filling of the orbitals or slight distortion can give a site a gradient or an asymmetry that the structure's symmetry forbids. Where it makes a site's atoms differ, the largest is given. An NQR line leaves out the hyperfine field of that order, which would split it.", "The remaining notes are on the crystal's structure and ground state.", "r²SCAN puts Eu's filled 4f levels too high, which narrows the gap of a compound of divalent Eu or closes it, and its volume can be 5% too small. It also binds trivalent Eu too weakly, by about 0.6 eV for each Eu atom beyond its usual error, in our test against measurement.", "A partly filled 5f shell has several states in r²SCAN, and a calculation can end in one that is up to 0.1 eV per atom above the lowest, with another gap and another ranking of the magnetic orders.", "The ground state's moments on neptunium are the spins alone, without the orbital moments that spin–orbit coupling brings. The real moments on neptunium, and their order, may be quite different, or they may vanish.", "r²SCAN puts the filled 5f levels of neptunium too high and the empty ones too low, so the real gap may be much wider than r²SCAN's, as it was by 1.5 to 2 eV in our tests of three dioxides.", "r²SCAN can choose the wrong magnetic order, or give one to a crystal that really has none."], "caution": "The crystal's structure or ground state is in some doubt; see the notes after the results.", "values": {"sites": {"Eu": {"Vzz_1e21_V_per_m2": null}, "Np": {"Vzz_1e21_V_per_m2": null}, "O1": {"Vzz_1e21_V_per_m2": -0.31, "asymmetry": 0.74, "Vzz_axis": "at 68° to its shortest bond (to Eu)", "isotope": "17O", "quadrupole_coupling_size_MHz": 0.191, "highest_NQR_line_MHz": 0.053}, "O2": {"Vzz_1e21_V_per_m2": 2.0, "asymmetry": 0.65, "Vzz_axis": "at 19° to its shortest bond (to Np)", "isotope": "17O", "quadrupole_coupling_size_MHz": 1.24, "highest_NQR_line_MHz": 0.346}}}, "structure": {"cell": {"a": 10.058, "c": 9.621}, "sites": [["Eu", "18f", 0.0437, 0.2544, 0.6475], ["Np", "3a", 0, 0, 0], ["O", "18f", 0.0319, 0.2242, 0.4003], ["O", "18f", 0.0421, 0.1945, 0.8906]], "relaxed_in": "r²SCAN", "starting_structure": "a guess, made by putting other elements into another crystal's structure, and relaxing or resizing it with learned potentials"}, "ground_state": {"method": "r²SCAN", "program": "dft", "energy_above_hull_meV_per_atom": 0, "magnetic_order": "ferromagnetic", "kind_of_order_is_decided_in_this_method": false}, "notes_on_the_results": {"notes": ["In 10²¹ V/m², Vzz comes out as −10.3 (asymmetry 0.64) at Eu. That isn't given as a value, since the f shell isn't half full, and this calculation can't be relied on for which of its orbitals are filled.", "In 10²¹ V/m², Vzz comes out as +55.0 (asymmetry 0.00) at Np. That isn't given as a value, since the f shell may be partly filled, and this calculation can't be relied on for which of its orbitals are filled.", "By Löwdin's projections, O1's p orbital along the axis of Vzz holds 1.64 electrons, and the two across it 1.62 each on average; O2's p orbital along the axis of Vzz holds 1.53 electrons, and the two across it 1.63 each on average. These counts move charge from anions to cations, so they compare only between sites with like neighbours, and to about 0.03 electron. In our tests an imbalance of under 0.2 electron followed the gradient poorly.", "The remaining notes are on the crystal's structure and ground state.", "Its Eu has a moment of about 6 μB, which marks it as trivalent, or nearly so. The real trivalent ion has no moment in its ground state, since its orbital moment, which is left out here, cancels its spin. r²SCAN also puts its one empty majority-spin 4f level at or just above the Fermi level, which closes any real gap or makes it far too narrow.", "The magnetic order is undecided, since the lowest states are too close to rank with confidence."]}, "run_times": {"this_property": ["r²SCAN single point with electric field gradients (19 atoms, 160 k-points, spin-polarised): 58 s on 16 vCPUs (AMD EPYC).", "r²SCAN single point (19 atoms, 160 k-points, spin-polarised): 63 s on 16 vCPUs (AMD EPYC).", "Together these used 32 vCPU-minutes."]}}